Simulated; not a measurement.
{"formula": "Mg2CdSe3", "space_group": "Cc", "property": "point defect", "of": {"defect": "Cd on Mg's site", "site": ["Mg", "4a", 0, 0.0828, 0]}, "method": {"name": "HSE06 supercell at one k-point, with the atoms held where r²SCAN+rVV10 left them after a search in PBEsol, and corrected for its size", "program": "VASP 6.6.1, with our DFT code for the band gap and the permittivities, and pydefect 0.10.1 for the correction"}, "notes": ["An electron that might trap itself beside it wasn't sought. Only the nearest neighbours are listed, so longer bonds may be left out.", "The remaining notes are on the crystal's structure and ground state.", "The gap in r²SCAN+rVV10 is typically 20 to 30% too narrow, by our tests."], "caution": "Some of these results are doubtful; see the notes after them.", "values": {"host_band_gap_eV": 2.88, "stable_charges": [0], "transition_levels": []}, "structure": {"cell": {"a": 7.327, "b": 12.691, "c": 7.33, "beta": 109.48}, "sites": [["Mg", "4a", 0, 0.0828, 0], ["Mg", "4a", 0.0017, 0.2488, 0.5], ["Cd", "4a", 0.0019, 0.415, 0.001], ["Se", "4a", 0.3707, 0.0874, 0.1184], ["Se", "4a", 0.373, 0.2552, 0.6287], ["Se", "4a", 0.385, 0.4168, 0.129]], "relaxed_in": "r²SCAN+rVV10", "starting_structure": "a calculated one from the Alexandria database"}, "ground_state": {"method": "r²SCAN+rVV10", "program": "our DFT code", "energy_above_hull_meV_per_atom": 17, "magnetic_order": "none"}, "notes_on_the_results": {"notes": ["Charges from +2 to −2 were calculated, in a supercell of 48 atoms whose images lie 11.2 Å apart. There, at one mean-value k-point, away from Γ, VASP relaxed 17 defect structures with PBEsol, and then, with r²SCAN+rVV10, the best at each charge that the defect held. A relaxation stops, often at its first step in the second functional, once it is predicted to gain under 4 meV more in the first or 8 meV in the second, and that gain is counted. One that runs out of steps may have up to 50 meV left. The size correction (after Kumagai and Oba) uses a static permittivity of 7.5. Of two sites it is on the one that is lowest at a charge of 0, by 0.00 eV in PBEsol. Its other charges were started only there, and on another site its levels may differ.", "VASP then ran HSE06 on two of the defect's structures and on the perfect cell, with the atoms held. Those are the states that were stable in r²SCAN or might become so, and the hybrid hasn't tested any other charge. The valence-band top is the perfect cell's highest level, moved by r²SCAN's step from its k-point to the true top, and the gap of 2.9 eV is HSE06's by our DFT code.", "The defect is neutral at every Fermi level, with no level found in the gap. No positive state was found to be stable in the gap (though the crossing (+2/0) lies only 0.06 eV inside the valence band). No negative state was found to be stable in the gap.", "Counting from the valence-band top, the study from r²SCAN+rVV10's energies, in the same gap, has no level in the gap.", "At a charge of 0, it has 4 Se at 2.65 Å, where Mg had 4 Se at 2.56 Å.", "HSE06 often makes so wide a gap too narrow, by a few tenths of an eV or, in the widest, by over 2 eV, so levels may lie further from one edge or both than is given, and one just inside the true gap may be missed."], "on_the_method": {"known_error": "This sort of defect wasn't checked systematically, but donors' levels deeper than 0.1 eV were 0.3 eV from measured ones on average, and anion vacancies' 0.5 eV."}}, "run_times": {"this_property": ["Our DFT code, r²SCAN single point, 2 runs (12 atoms): 19 s (36 k-points) and 56 s (5×5×5 k-mesh) on 4 vCPUs (Intel Xeon).", "Our DFT code, r²SCAN single point with band energies, 2 runs (12 atoms, 36 k-points): 28 s (bands at 13 k-points) and 73 s (bands at 78 k-points) on 4 vCPUs (Intel Xeon).", "Our DFT code, HSE06 single point with band energies (12 atoms, 36 k-points, bands at 1 k-point): 2.1 min on 16 vCPUs (AMD EPYC).", "Our DFT code, r²SCAN single point with band energies (12 atoms, 4×4×4 k-mesh, bands at 4 k-points): 20 s on 4 vCPUs (AMD EPYC).", "Our DFT code, r²SCAN DFPT Γ-point phonons, permittivity and Born charges with their ground state (12 atoms, 60 k-points, further k-points of its own for the field's response): 1.8 min on 16 vCPUs (AMD EPYC).", "pydefect, finite-size charge corrections, 14 runs: 2 to 3 s each on 4 vCPUs (AMD EPYC), summing to 30 s.", "Its runs, timed or not, include those on the perfect crystal, and the semilocal search for the defect's structures."]}}